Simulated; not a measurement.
{"formula": "BaZn2(BO3)2", "space_group": "P2_12_12_1", "property": "second-order optical susceptibility", "method": {"name": "r²SCAN perturbation theory to third order, for the electrons at low frequency with the ions held", "program": "The DFT code, with our own scripts for the figures over directions", "known_error": "In our tests on 17 crystals with gaps over 1.5 eV in r²SCAN, a main entry was typically 15% from the one measured with infrared light and at worst 3 times it, in NaNO₂, and small entries were far rougher."}, "notes": ["The response has local fields but no excitons, and keeps r²SCAN's own gap, which is about 4.0 eV on its k-mesh, though a mesh can miss the band edges.", "d is half of χ⁽²⁾, in Voigt's notation with x, y and z along a, b and c. Symmetry, and Kleinman's at low frequency, gives the entries that aren't listed, and all change sign in the inverted crystal.", "A powder's d is Kurtz and Perry's root mean square over orientations, which ignores phase matching. The largest d is a size, without its sign.", "Miller's ratio is the powder's d over the cube of the mean linear susceptibility.", "r²SCAN can make the gap of an oxide of Zn far too narrow and the electrons' response too large, as in our tests it made ZnO's d₃₃ three times what Zu et al. (arXiv:2304.14532) measured.", "The remaining notes are on the crystal's structure and ground state.", "The gap in r²SCAN is typically 20 to 30% too narrow, by our tests."], "structure": {"cell": {"a": 4.922, "b": 9.307, "c": 12.131}, "sites": [["Ba", "4a", 0.0306, 0.1047, 0.271], ["Zn", "4a", 0.0473, 0.1302, 0.6052], ["Zn", "4a", 0.0497, 0.3417, 0.0314], ["B", "4a", 0.0303, 0.166, 0.8337], ["B", "4a", 0.0598, 0.4105, 0.5067], ["O", "4a", 0.0372, 0.8342, 0.9054], ["O", "4a", 0.0867, 0.9386, 0.0861], ["O", "4a", 0.0997, 0.5932, 0.748], ["O", "4a", 0.1219, 0.7495, 0.5926], ["O", "4a", 0.1692, 0.5394, 0.0128], ["O", "4a", 0.1922, 0.8335, 0.3425]], "relaxed_in": "r²SCAN", "starting_structure": "a measured one from the Crystallography Open Database"}, "values": {"powder_d_pm_per_V": 0.25, "largest_d_with_pump_and_harmonic_polarised_alike_pm_per_V": 0.34, "light_polarised_for_that_d": "at θ = 55° from z and φ = 45° from x", "d_pm_per_V": {"d14": 0.3}, "refractive_indices_for_light_polarised": {"along a": 1.768, "along b": 1.718, "along c": 1.764}, "miller_ratio_pm_per_V": 0.028}, "ground_state": {"method": "r²SCAN", "program": "dft", "energy_above_hull_meV_per_atom": 5, "magnetic_order": "none"}, "run_times": {"this_property": ["r²SCAN DFPT Raman tensors and χ⁽²⁾ with their ground state (44 atoms, 6 k-points, 48-point k-mesh for the density and further k-points of its own for the field's response): 4.2 min on 16 vCPUs (AMD EPYC)."]}}